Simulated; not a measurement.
{"formula": "Sr6Bi2P", "space_group": "P2_1/c", "property": "Bader charges", "method": {"name": "r²SCAN+rVV10, with Bader's analysis of the density", "program": "our DFT code", "known_error": "In our tests on over 100 crystals, our DFT code's and VASP's mean charges of an element differed by 0.01 e in the median, and by about 0.3 e at most, in perchlorates, where our DFT code's match a calculation with all the electrons."}, "notes": ["A Bader charge is not an oxidation state: in a salt it's usually smaller, and in an alloy it also counts how the atoms share the space.", "Our own script averages the atoms' charges, and gives any maximum of the density on a bond between two like atoms of a non-metal or metalloid to those atoms.", "The values leave out spin–orbit coupling.", "The remaining notes are on the crystal's structure and ground state.", "Without spin–orbit coupling, the gap in r²SCAN+rVV10 of a compound of Pb, Bi or Po can be far wider than the real one, as it is in PbTe and Bi₂Te₃.", "r²SCAN+rVV10 can choose the wrong magnetic order, or give one to a crystal that really has none."], "caution": "Some of these results are doubtful; see the notes after them.", "structure": {"cell": {"a": 7.576, "b": 8.804, "c": 13.178, "beta": 124.35}, "sites": [["Sr", "4e", 0.1339, 0.0363, 0.2549], ["Sr", "4e", 0.2213, 0.6986, 0.0536], ["Sr", "4e", 0.387, 0.1726, 0.0626], ["Bi", "4e", 0.2906, 0.1038, 0.7439], ["P", "2a", 0, 0, 0]], "relaxed_in": "r²SCAN+rVV10", "starting_structure": "a calculated one from the Alexandria database"}, "values": {"mean_charges_e": {"Sr": null, "Bi": -2.19, "P": -2.11}, "mean_basin_volumes_Å3": {"Sr": null, "Bi": 67.7, "P": 42.5}, "electrons_outside_the_atoms_per_formula_unit": null}, "ground_state": {"method": "r²SCAN+rVV10", "program": "our DFT code", "energy_above_hull_meV_per_atom": 79, "magnetic_order": "antiferromagnetic"}, "notes_on_the_results": {"notes": ["The density has maxima away from the nuclei, whose electrons belong to no atom.", "Some are so faint that a small change of the density could remove them. Sr has +1.21 e with them and about +1.08 without, so its charge is not settled.", "For the same reason we give no value for the electrons outside the atoms or Sr's mean volume.", "The basins leave out 5% of the cell, where the density is under 0.001 electrons per bohr³ or belongs to no atom.", "The remaining notes are on the crystal's structure and ground state.", "Each spin is spread over several atoms or lies between them. The spin density's absolute value adds up to 1.70 μB per formula unit, and the moments within atomic spheres, without their signs, to 0.13. The state that counts as parallel spins has a net moment of 1.00 μB per formula unit, though part of that state's own spin density is opposed, so that its absolute value adds up to 1.81.", "The ground state's band edges weren't searched for again with spin–orbit coupling, so its gap with that may be too wide.", "Another opposed order of its spins, which wasn't relaxed, may lie as low, and would have somewhat different moments and bands."]}, "run_times": {"this_property": ["Our DFT code, r²SCAN+rVV10 single point with Bader charges (36 atoms, 32 k-points, spin-polarised): 2.9 min on 16 vCPUs (Intel Xeon)."]}}